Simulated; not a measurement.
{"formula": "Mg5PtIn", "space_group": "P4/mmm", "property": "electric field gradients and quadrupole couplings", "method": {"name": "r²SCAN", "program": "dft", "known_error": "These runs use's own PAW data, which differ from the ground state's."}, "notes": ["The gradients are for atoms at rest. Vzz is the tensor's principal value of largest size. A coupling is the size of eQVzz/h, for the isotope's tabulated quadrupole moment Q (Stone, IAEA, INDC(NDS)-0833, 2021). A site's number counts its element's sites in the structure's order.", "Spin–orbit coupling is left out, which can move the gradients at and beside Pt and In. In our tests it moved some heavy elements' by next to nothing, and Bi's in Bi₂Se₃ by over half.", "We haven't compared a gradient at Pt with measurement, so the known error doesn't cover it."], "caution": "Some of these results are doubtful; see the notes after them.", "structure": {"cell": {"a": 4.546, "c": 7.1}, "sites": [["Mg", "1a", 0, 0, 0], ["Mg", "4i", 0, 0.5, 0.2967], ["Pt", "1b", 0, 0, 0.5], ["In", "1c", 0.5, 0.5, 0]], "relaxed_in": "r²SCAN", "starting_structure": "a calculated one from the Alexandria database"}, "values": {"sites": {"Mg1": {"Vzz_1e21_V_per_m2": 0.08, "asymmetry": 0.0, "isotope": "25Mg", "quadrupole_coupling_size_MHz": 0.372, "highest_NQR_line_MHz": 0.112}, "Mg2": {"Vzz_1e21_V_per_m2": -1.53, "asymmetry": 0.95, "isotope": "25Mg", "quadrupole_coupling_size_MHz": 7.37, "highest_NQR_line_MHz": 1.96}, "Pt": {"Vzz_1e21_V_per_m2": 2.49, "asymmetry": 0.0, "Vzz_axis": "along c"}, "In": {"Vzz_1e21_V_per_m2": -3.1, "asymmetry": 0.0, "isotope": "115In", "quadrupole_coupling_size_MHz": 57.9, "highest_NQR_line_MHz": 9.64}}}, "ground_state": {"method": "r²SCAN", "program": "dft", "energy_above_hull_meV_per_atom": 1, "magnetic_order": "none"}, "notes_on_the_results": {"notes": ["At Pt, a coarser mesh of k-points changes the gradient by 11%.", "By Löwdin's projections in the DFT code, Pt's d orbitals hold 9.55 electrons, and dxy + dx²−y² − (dxz + dyz)/2 − dz² is +0.04, with z along the axis of Vzz. These counts move charge from anions to cations, so they compare only between sites with like neighbours, and to about 0.03 electron. A positive imbalance makes Vzz more positive, but uneven p orbitals, which aren't counted, often outweigh it.", "The gradient at Pt is what is left of large parts that cancel.", "At Mg1, Mg2 and In, a coarser mesh of k-points may change the gradient by up to a quarter, or by 0.04 × 10²¹ V/m² where it is small.", "Where the asymmetry is near 1, Vzz's sign and axis say little."]}, "run_times": {"this_property": ["r²SCAN single point with electric field gradients (7 atoms, 2,592 k-points): 56 s on 4 vCPUs (Intel Xeon).", "r²SCAN single point with electric field gradients on a coarser k-mesh as a check (7 atoms, 1,200 k-points): 15 s on 4 vCPUs (Intel Xeon).", "r²SCAN single point (7 atoms, 640 k-points): 15 s on 4 vCPUs (AMD EPYC).", "Together these used 5.7 vCPU-minutes."]}}